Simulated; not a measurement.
{"material": "amorphous Si₀.₉Ga₀.₁O₁.₆₇N₀.₁₉ on monolayer MoTe₂", "family": "amorphous insulators on monolayer channels", "design": {"channel": "MoTe2", "host": "Si", "guest": "Ga", "share": 0.1, "nitrogen": 0.1}, "what": "one cell of amorphous Si₀.₉Ga₀.₁O₁.₆₇N₀.₁₉", "formula": "Ga4N8O68Si37", "method": "Quenched from the melt with the learned potential PET-MAD, which also gave the vibrations, and relaxed with its cell in r²SCAN (our DFT code). The gap with vibrations is from one snapshot, so its difference from the gap at rest is noisy. A gap is at Γ. It passes over one filled level for every 20 anions, and up to as many empty ones that are spread over fewer than ten atoms. The optical permittivity is from r²SCAN in VASP.", "check_against_measurements": {"summary": "This method failed its check, against 20 barriers for holes by photoemission on MoS₂ and WS₂ of one or more layers. A change of insulator was 1.31 eV off (root mean square), where 0.5 was allowed and predicting no change gives 1.28. The values were 1.0 eV off, and the worst, one each of TiO₂ and ZnO, 2.5 eV. Three changes of channel on silica were 0.95 eV off, against 0.57. Six conduction edges by internal photoemission were from 0.4 eV too low to 1.4 eV too high. These figures are from before hydrogen was tethered to the anions in the melt. The channel's gap, which the barrier for electrons subtracts, is unchecked, as are the density, the permittivity and the bonds.", "properties": {}}, "caveats": ["By our own rule, a cell is partly crystallised if its cations' strongest Bragg peak is over half a perfect crystal's. Glassy ones have 0.15 to 0.4 of it, and some lie between.", "The hybrid's gaps of these glasses can miss those of real films by about 2 eV either way. Silica's is 9.9 eV against a measured 8.9 (Afanas'ev and Stesmans, 2000)."], "quench_ps": 13.8, "partly_crystallised": false, "density_g_cm3": 2.366, "optical_permittivity_zz": 2.277, "gap_ev": {"r2scan": 4.07, "hse06": 4.76, "dielectric_dependent_pbe0": 7.376, "dielectric_dependent_pbe0_with_vibrations": 7.644}, "cations": {"Ga": {"anions_around": 4.0, "median_bond_angstrom": 1.89}, "Si": {"anions_around": 3.946, "median_bond_angstrom": 1.618}}, "largest_force_left_ev_angstrom": 0.047, "structure_from_learned_potential": {"lattice_angstrom": [[12.057, 0.0, 0.0], [0.0, 12.057, 0.0], [0.0, 0.0, 12.057]], "sites_fractional": [["O", 0.5413, 0.3612, 0.9014], ["Si", 0.3319, 0.0895, 0.2592], ["O", 0.7496, 0.446, 0.2897], ["O", 0.2463, 0.5408, 0.0125], ["Si", 0.587, 0.8372, 0.0476], ["O", 0.8251, 0.4667, 0.0506], ["Si", 0.1425, 0.4556, 0.016], ["O", 0.88, 0.6757, 0.0004], ["O", 0.422, 0.3198, 0.0723], ["Ga", 0.9821, 0.9769, 0.4684], ["O", 0.2048, 0.5297, 0.5759], ["O", 0.1711, 0.7533, 0.6162], ["N", 0.5011, 0.6258, 0.3385], ["O", 0.8808, 0.033, 0.0398], ["O", 0.3583, 0.6623, 0.1508], ["O", 0.0357, 0.4025, 0.5724], ["O", 0.0308, 0.2175, 0.2289], ["O", 0.1407, 0.3753, 0.1235], ["Si", 0.7787, 0.2475, 0.4855], ["Si", 0.001, 0.34, 0.4627], ["O", 0.1863, 0.7547, 0.0567], ["O", 0.6691, 0.3747, 0.7311], ["O", 0.5478, 0.7129, 0.5578], ["O", 0.3027, 0.6334, 0.73], ["O", 0.182, 0.1549, 0.8188], ["Si", 0.6155, 0.6471, 0.8598], ["Si", 0.8727, 0.7006, 0.4949], ["O", 0.0603, 0.5255, 0.7378], ["Si", 0.8326, 0.3318, 0.0301], ["Ga", 0.575, 0.8721, 0.3046], ["O", 0.7656, 0.7422, 0.562], ["Si", 0.3903, 0.6959, 0.8076], ["O", 0.7322, 0.3628, 0.5285], ["Ga", 0.5794, 0.5043, 0.2773], ["Si", 0.9139, 0.5637, 0.0654], ["O", 0.6639, 0.0333, 0.8755], ["N", 0.7473, 0.2174, 0.3486], ["Si", 0.1079, 0.8307, 0.9808], ["O", 0.0735, 0.0092, 0.1565], ["Si", 0.9433, 0.5787, 0.6971], ["O", 0.3455, 0.2807, 0.8653], ["O", 0.6792, 0.5313, 0.8837], ["O", 0.2461, 0.91, 0.4953], ["Si", 0.3904, 0.9394, 0.7134], ["O", 0.605, 0.732, 0.9616], ["Si", 0.3767, 0.9336, 0.4635], ["O", 0.7544, 0.3198, 0.9199], ["Si", 0.8295, 0.8731, 0.3357], ["N", 0.5699, 0.347, 0.2562], ["Si", 0.063, 0.2624, 0.1042], ["Si", 0.2863, 0.6661, 0.0393], ["O", 0.949, 0.4229, 0.3698], ["O", 0.7159, 0.8117, 0.3344], ["O", 0.7503, 0.2828, 0.1317], ["N", 0.2409, 0.9511, 0.721], ["Si", 0.1975, 0.0245, 0.8308], ["Si", 0.1724, 0.8872, 0.6057], ["O", 0.9203, 0.8138, 0.4255], ["O", 0.3461, 0.719, 0.931], ["O", 0.0481, 0.9369, 0.5948], ["O", 0.0342, 0.5334, 0.0146], ["O", 0.9115, 0.2455, 0.501], ["Si", 0.2175, 0.29, 0.8287], ["O", 0.7216, 0.1308, 0.5268], ["O", 0.1528, 0.3717, 0.91], ["N", 0.4559, 0.8369, 0.4034], ["O", 0.9984, 0.8493, 0.0539], ["Si", 0.6637, 0.3986, 0.8633], ["O", 0.5038, 0.9272, 0.9844], ["O", 0.8407, 0.6108, 0.4008], ["Si", 0.9536, 0.9575, 0.1186], ["Si", 0.5348, 0.0316, 0.9055], ["Si", 0.479, 0.2792, 0.1824], ["N", 0.1714, 0.9654, 0.9542], ["O", 0.6218, 0.0181, 0.3372], ["O", 0.0655, 0.0626, 0.3852], ["O", 0.8457, 0.8567, 0.8706], ["O", 0.1604, 0.1751, 0.0526], ["O", 0.8964, 0.9071, 0.2289], ["Si", 0.7113, 0.314, 0.2534], ["Si", 0.6599, 0.6812, 0.6198], ["Si", 0.4854, 0.6714, 0.1978], ["Si", 0.1311, 0.4484, 0.6524], ["O", 0.8945, 0.6612, 0.7869], ["O", 0.346, 0.6721, 0.5087], ["O", 0.5594, 0.5712, 0.1434], ["O", 0.7028, 0.8968, 0.0701], ["O", 0.4447, 0.0257, 0.8001], ["N", 0.9568, 0.2817, 0.0241], ["O", 0.4248, 0.9699, 0.5873], ["O", 0.1997, 0.3462, 0.7075], ["O", 0.1087, 0.276, 0.4206], ["O", 0.666, 0.709, 0.7502], ["O", 0.0533, 0.7716, 0.8741], ["Si", 0.452, 0.2752, 0.9444], ["Si", 0.1764, 0.0461, 0.0797], ["Ga", 0.7751, 0.9619, 0.954], ["Si", 0.9157, 0.7467, 0.8887], ["O", 0.9187, 0.5744, 0.2031], ["O", 0.2904, 0.0209, 0.1501], ["O", 0.2347, 0.1741, 0.2898], ["O", 0.9605, 0.6463, 0.5791], ["N", 0.5323, 0.8015, 0.1722], ["O", 0.6667, 0.5494, 0.5963], ["O", 0.8543, 0.4795, 0.6768], ["Si", 0.1069, 0.1769, 0.3303], ["Si", 0.7169, 0.0838, 0.3971], ["O", 0.4209, 0.8139, 0.7482], ["O", 0.4416, 0.1622, 0.2242], ["Si", 0.8698, 0.5149, 0.3124], ["Si", 0.7327, 0.4424, 0.6369], ["Si", 0.2573, 0.6492, 0.605], ["Si", 0.4643, 0.7051, 0.4516], ["O", 0.8298, 0.9951, 0.4081], ["O", 0.4925, 0.6119, 0.8182], ["O", 0.496, 0.1502, 0.9626], ["O", 0.3712, 0.0309, 0.3708]]}, "structure_after_r2scan": {"lattice_angstrom": [[12.36, 0.019, -0.1], [0.019, 11.946, 0.12], [-0.1, 0.12, 11.969]], "sites_fractional": [["O", 0.5407, 0.3656, 0.8851], ["Si", 0.3204, 0.0953, 0.2612], ["O", 0.7469, 0.4511, 0.2871], ["O", 0.2453, 0.5356, 0.0306], ["Si", 0.5924, 0.8392, 0.0487], ["O", 0.8305, 0.4664, 0.0472], ["Si", 0.1417, 0.4533, 0.0222], ["O", 0.8826, 0.6755, 0.9969], ["O", 0.4333, 0.3253, 0.0628], ["Ga", 0.9778, 0.9625, 0.4729], ["O", 0.2066, 0.5313, 0.5754], ["O", 0.1853, 0.752, 0.6189], ["N", 0.5076, 0.6264, 0.3421], ["O", 0.8871, 0.0278, 0.033], ["O", 0.3589, 0.6674, 0.1589], ["O", 0.0403, 0.4048, 0.5661], ["O", 0.0185, 0.2081, 0.2238], ["O", 0.1305, 0.3688, 0.1281], ["Si", 0.7739, 0.2486, 0.4904], ["Si", 0.9925, 0.3354, 0.466], ["O", 0.1886, 0.7507, 0.0533], ["O", 0.68, 0.3743, 0.7303], ["O", 0.555, 0.7226, 0.5577], ["O", 0.3103, 0.6226, 0.7346], ["O", 0.1867, 0.1567, 0.822], ["Si", 0.6194, 0.6506, 0.8611], ["Si", 0.8711, 0.701, 0.4935], ["O", 0.0604, 0.5252, 0.7344], ["Si", 0.8332, 0.3303, 0.0294], ["Ga", 0.5728, 0.8757, 0.3066], ["O", 0.7693, 0.743, 0.5627], ["Si", 0.3933, 0.6906, 0.8121], ["O", 0.7272, 0.3674, 0.525], ["Ga", 0.5851, 0.5066, 0.278], ["Si", 0.9179, 0.5625, 0.064], ["O", 0.6661, 0.0338, 0.8716], ["N", 0.7469, 0.2197, 0.3523], ["Si", 0.1062, 0.8277, 0.9817], ["O", 0.0746, 0.0022, 0.1579], ["Si", 0.9456, 0.579, 0.6934], ["O", 0.3474, 0.2834, 0.8629], ["O", 0.6818, 0.5325, 0.883], ["O", 0.2481, 0.9117, 0.4928], ["Si", 0.3907, 0.9399, 0.7139], ["O", 0.6102, 0.7334, 0.9639], ["Si", 0.3757, 0.9336, 0.4615], ["O", 0.7467, 0.3178, 0.9259], ["Si", 0.8232, 0.8791, 0.3322], ["N", 0.5745, 0.3472, 0.2522], ["Si", 0.0537, 0.2575, 0.1005], ["Si", 0.2876, 0.6623, 0.0461], ["O", 0.9396, 0.4182, 0.37], ["O", 0.7136, 0.8153, 0.3323], ["O", 0.7594, 0.2828, 0.1362], ["N", 0.2453, 0.955, 0.7205], ["Si", 0.1971, 0.0243, 0.8304], ["Si", 0.1795, 0.8868, 0.6055], ["O", 0.9151, 0.8168, 0.4247], ["O", 0.3509, 0.7061, 0.9366], ["O", 0.055, 0.9295, 0.5968], ["O", 0.0365, 0.5339, 0.0158], ["O", 0.9026, 0.249, 0.5158], ["Si", 0.2207, 0.2925, 0.8313], ["O", 0.7176, 0.1303, 0.5309], ["O", 0.16, 0.3734, 0.9146], ["N", 0.4527, 0.8368, 0.4006], ["O", 0.0028, 0.8414, 0.0598], ["Si", 0.6643, 0.3998, 0.8611], ["O", 0.5106, 0.9299, 0.983], ["O", 0.8397, 0.612, 0.3991], ["Si", 0.9566, 0.9524, 0.1177], ["Si", 0.5403, 0.0341, 0.9006], ["Si", 0.4772, 0.2879, 0.1817], ["N", 0.1676, 0.9632, 0.9543], ["O", 0.6181, 0.0229, 0.3393], ["O", 0.049, 0.0501, 0.3826], ["O", 0.8464, 0.8577, 0.8667], ["O", 0.1507, 0.173, 0.051], ["O", 0.8936, 0.9083, 0.2273], ["Si", 0.7122, 0.3158, 0.2528], ["Si", 0.664, 0.6868, 0.6212], ["Si", 0.4856, 0.6746, 0.2005], ["Si", 0.131, 0.4504, 0.6495], ["O", 0.8967, 0.6602, 0.7829], ["O", 0.3581, 0.6666, 0.5161], ["O", 0.5531, 0.5729, 0.1434], ["O", 0.7063, 0.8982, 0.0701], ["O", 0.4506, 0.026, 0.7957], ["N", 0.9533, 0.2797, 0.0147], ["O", 0.4239, 0.9668, 0.5861], ["O", 0.1982, 0.3481, 0.7087], ["O", 0.0898, 0.2629, 0.4211], ["O", 0.6691, 0.7156, 0.7519], ["O", 0.0498, 0.7736, 0.873], ["Si", 0.4572, 0.279, 0.9359], ["Si", 0.1722, 0.0438, 0.0799], ["Ga", 0.7769, 0.9612, 0.9513], ["Si", 0.9162, 0.747, 0.8841], ["O", 0.9191, 0.5734, 0.2026], ["O", 0.287, 0.0258, 0.1495], ["O", 0.2159, 0.1625, 0.2964], ["O", 0.9633, 0.6507, 0.5758], ["N", 0.5359, 0.8037, 0.1725], ["O", 0.6682, 0.5541, 0.5996], ["O", 0.8582, 0.4808, 0.6673], ["Si", 0.0902, 0.1659, 0.3294], ["Si", 0.7137, 0.0856, 0.4], ["O", 0.4156, 0.8121, 0.7526], ["O", 0.4153, 0.1855, 0.2305], ["Si", 0.8665, 0.5153, 0.3112], ["Si", 0.7363, 0.4452, 0.634], ["Si", 0.267, 0.6456, 0.608], ["Si", 0.4694, 0.7054, 0.4541], ["O", 0.8232, 0.9969, 0.4077], ["O", 0.4997, 0.6146, 0.8189], ["O", 0.5031, 0.1538, 0.9556], ["O", 0.372, 0.0337, 0.3684]]}, "run_times": ["r²SCAN and HSE06 on the channel in our DFT code, 2 runs (3 to 12 atoms): 17 to 235 s each on 16 vCPUs (AMD EPYC, Intel Xeon).", "melt, quench and vibrations of the glass with PET-MAD, 6 runs (117 atoms): 2,548 to 3,934 s each on 4 vCPUs (AMD EPYC).", "r²SCAN relaxation of the glass in our DFT code, 6 runs (117 atoms): 154 to 211 s each on 16 vCPUs (AMD EPYC).", "levels of the glass in our DFT code, once with HSE06 and twice with dielectric-dependent PBE0, 6 runs (117 atoms): 202 to 371 s each on 16 vCPUs (AMD EPYC).", "melt and quench of the film with PET-MAD, 16 runs (174 atoms): 1,606 to 3,369 s each on 4 vCPUs (AMD EPYC, Intel Xeon).", "relaxation of the sheet on the film with PET-MAD and D3, 16 runs (210 atoms): 471 to 1,171 s each on 4 vCPUs (AMD EPYC, Intel Xeon).", "r²SCAN+rVV10 relaxation of the stack in our DFT code, 16 runs (210 atoms): 83 to 332 s each on 16 vCPUs (AMD EPYC)."]}